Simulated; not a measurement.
{"formula": "Hf3Ir5", "space_group": "Cmmm", "property": "Bader charges", "method": {"name": "r²SCAN, with Bader's analysis of the density", "program": "our DFT code", "known_error": "In our tests on over 100 crystals, our DFT code's and VASP's mean charges of an element differed by 0.01 e in the median, and by about 0.3 e at most, in perchlorates, where our DFT code's match a calculation with all the electrons."}, "notes": ["Sites are numbered by element in the order of the structure's list, and are given only where an element's atoms differ by 0.05 e or more.", "A Bader charge is not an oxidation state: in a salt it's usually smaller, and in an alloy it also counts how the atoms share the space.", "Our own script averages the atoms' charges, and gives any maximum of the density on a bond between two like atoms of a non-metal or metalloid to those atoms.", "Electrons between the atoms, as in an electride, count as an atom's unless the density has a maximum there.", "The values leave out spin–orbit coupling."], "values": {"mean_charges_e": {"Hf": 1.83, "Ir": -1.1}, "charges_of_unlike_sites_e": {"Hf1": 1.79, "Hf2": 1.85, "Ir1": -0.72, "Ir2": -1.14, "Ir3": -1.25}, "mean_basin_volumes_Å3": {"Hf": 11.6, "Ir": 19.2}}, "structure": {"cell": {"a": 7.445, "b": 8.347, "c": 4.214}, "sites": [["Hf", "2a", 0, 0, 0], ["Hf", "4j", 0, 0.2873, 0.5], ["Ir", "2b", 0.5, 0, 0], ["Ir", "4e", 0.25, 0.25, 0], ["Ir", "4h", 0.2226, 0, 0.5]], "relaxed_in": "r²SCAN", "starting_structure": "a calculated one, made by putting other elements into a structure from the Materials Project or the Crystallography Open Database and relaxing it with the learned potential PET-OMat"}, "ground_state": {"method": "r²SCAN", "program": "our DFT code", "energy_above_hull_meV_per_atom": 15, "magnetic_order": "none"}, "run_times": {"this_property": ["Our DFT code, r²SCAN single point with Bader charges (8 atoms, 686 k-points): 48 s on 4 vCPUs (AMD EPYC)."]}}